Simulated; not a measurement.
{"material": "I4/mcm Co₂B(101) on Pmmn CuTe(001)", "family": "joints between two conductors", "design": {"substrate": "CuTe", "film": "Co2B", "fit": 1}, "method": "One abrupt interface between two stoichiometric slabs in vacuum, at 0 K, with the film strained to the substrate. Indices are on the axes of each space group's standard setting. Each crystal was relaxed beforehand in r²SCAN+rVV10 in VASP. The learned potential PET-MAD ranked its faces and endings, and with D3 chose the arrangement, and but for magnetic metals and some other magnets set the film's thinning and inner displacements and each slab's far face, which DFT holds as they are. r²SCAN+rVV10 in our DFT code (PAW, 480 eV, dipole correction) relaxed up to 6 Å on each side of the interface, and the same atoms of each slab alone, for up to three pairs of endings. The values are those of the pair with the highest work of separation less the cost of its two cuts, which is the potential's less what the bare slabs gain in DFT.", "check_against_measurements": {"summary": "The works were compared with published values for 30 pairs. The 6 pairs of solid elements, whose values rest on estimated surface energies, were 0.27 J/m² off (root mean square), but the 24 of a metal on a carbide, nitride or boride, mostly measured as liquid drops and then raised by 28% (the median by which the solid metals' calculated surface energies exceed their liquids' measured surface tensions), were 1.3 J/m² too high on average, and their differences hardly beat predicting none (1.15 against 1.26 J/m²). The work functions of 41 faces, nearly all of elements, were 0.31 eV off, and 0.11 eV too low on average. Works between other compounds, and the distance, are unchecked. About a fifth of the library was added after this comparison: most of its magnets, ordered alloys and semimetals, every crystal of over 24 atoms, and those with Pr, Nd or a noble gas.", "properties": {"work of separation": {"bar": "missed, with an error in a change of 1.18 J/m², against a bar of 0.45 and 1.44 for predicting no change", "least_change_taken_as_resolved": "1.45 J/m²"}, "contact potential": {"bar": "missed, with an error in a change of 0.41 eV, against a bar of 0.30 and 0.82 for predicting no change", "least_change_taken_as_resolved": "0.45 eV"}}}, "warnings": ["Nothing tests how far the two crystals would react in time, or whether this interface could be grown. Other faces, endings or oxygen contents can give very different values."], "caution": "Some of these results are doubtful; see the notes after them.", "substrate": {"formula": "CuTe", "space_group": "Pmmn", "lattice_lengths_A": [3.195, 3.984, 7.101], "face": "(001)", "cells_in_the_ending": 1, "outer_planes_before_relaxing": "Te, Cu at 1.7 Å, Cu at 2.2 Å", "on_the_relaxed_bare_face": "each element's outermost atom lies at a depth of 0.0 Å for Te and 1.7 Å for Cu", "bare_work_function_eV": 4.7}, "film": {"formula": "Co2B", "space_group": "I4/mcm", "lattice_lengths_A": [4.914, 4.914, 4.244], "face": "(101)", "cells_in_the_ending": 1, "outer_planes_before_relaxing": "CoB, Co at 0.5 Å, CoB at 1.7 Å, Co at 2.1 Å", "on_the_relaxed_bare_face": "each element's outermost atom lies at a depth of 0.0 Å for Co and 0.3 Å for B", "note": "The lattice lengths are the unstrained crystal's, and the bare levels the strained film's.", "bare_work_function_eV": 4.54}, "fit": "4 cells of Co₂B(101) on 5 of CuTe(001), with [1-1-1] along [010], in 63.6 Å² and 124 atoms; the film is strained by +2.2% and −2.4% in the plane and +0.1% along its normal", "values": {"work_of_separation_J_per_m2": 1.26, "shortest_distance_across_A": 2.49, "contact_potential_eV": -0.16}, "standard_errors": {}, "definitions": {"work_of_separation_J_per_m2": "The energy to part the interface into two relaxed slabs, with the film still strained.", "shortest_distance_across_A": "The shortest distance between an atom of the substrate and one of the film.", "contact_potential_eV": "The film's work function less the substrate's, on the bare faces that join."}, "search": ["the learned potential PET-MAD, with D3's dispersion, relaxed 32 placings, and has a work of separation of 1.38 J/m² for this one", "CuTe ends, before relaxing and in one cell of its face, in Te, Cu at 1.7 Å, Cu at 2.2 Å", "Co₂B ends, before relaxing and in one cell of its face, in CoB, Co at 0.5 Å, CoB at 1.7 Å, Co at 2.1 Å", "the potential has no spin, and was given Ni in place of Co", "in the search, ferromagnetic Co₂B kept its bulk's structure throughout"], "other_endings": [], "bonding": "shortest distance across 2.49 Å (Co–Te, the film's atom first); contacts within 1.17 times their covalent radii and 0.7 Å of both atoms' shortest: Co–Te 18.9 per nm² at 2.49–3.07 Å", "structure": {"cell_A": [[0.0, 3.984, 0.0], [-15.974, 0.0, 0.0], [0.0, 0.0, 36.0]], "symbols": "Te Cu Cu Te Te Cu Cu Te Te Cu Cu Te Te Cu Cu Te Te Cu Cu Te Te Cu Cu Te Te Cu Cu Te Te Cu Cu Te Te Cu Cu Te Te Cu Cu Te Co B Co Co B Co Co B Co Co B Co Co B Co Co B Co Co B Co Co B Co Co B Co Co B Co Co B Co Co B Co Co B Co Co B Co Co B Co Co B Co Co B Co Co B Co Co B Co Co B Co Co B Co Co B Co Co B Co Co B Co Co B Co Co B Co Co B Co Co B Co", "substrate_atoms": 40, "positions_from_the_learned_potential_A": [[-11.18, 3.97, 6.53], [-11.18, 1.98, 8.19], [-12.77, 3.98, 8.71], [-12.78, 1.98, 10.37], [-11.24, 0.13, 13.65], [-11.37, 2.14, 15.32], [-12.87, 0.22, 15.89], [-12.85, 2.27, 17.76], [-7.99, 3.97, 6.53], [-7.99, 1.98, 8.19], [-9.58, 3.98, 8.71], [-9.59, 1.98, 10.37], [-8.07, 3.98, 13.63], [-7.8, 1.97, 15.23], [-9.69, 0.12, 15.73], [-9.53, 2.09, 17.35], [-4.79, 3.97, 6.53], [-4.79, 1.98, 8.19], [-6.38, 3.98, 8.71], [-6.39, 1.98, 10.37], [-4.82, 3.86, 13.2], [-4.86, 1.87, 14.79], [-6.2, 3.93, 15.54], [-6.24, 2.05, 17.42], [-1.6, 3.97, 6.53], [-1.6, 1.98, 8.19], [-3.19, 3.98, 8.71], [-3.2, 1.98, 10.37], [-1.45, 3.87, 13.35], [-1.63, 1.88, 14.89], [-3.3, 3.78, 15.31], [-3.21, 1.69, 16.96], [-14.38, 3.97, 6.53], [-14.38, 1.98, 8.19], [-15.97, 3.98, 8.71], [-0.0, 1.98, 10.37], [-14.33, 0.24, 13.47], [-14.22, 2.24, 15.12], [-15.73, 0.28, 15.63], [-0.18, 2.33, 17.2], [-0.14, 0.47, 29.47], [-2.27, 0.45, 29.21], [-1.76, 2.43, 28.95], [-3.64, 1.39, 27.86], [-3.13, 3.37, 27.6], [-1.27, 0.36, 27.34], [-1.84, 2.33, 26.25], [-15.96, 3.3, 25.99], [-3.47, 0.3, 25.73], [-1.35, 0.26, 24.65], [-0.84, 2.24, 24.38], [-2.97, 2.22, 24.12], [-3.55, 0.2, 23.04], [-1.69, 1.18, 22.78], [-1.18, 3.16, 22.52], [-3.06, 2.12, 21.43], [-2.54, 0.11, 21.17], [-0.69, 1.09, 20.91], [-1.26, 3.05, 19.82], [-3.4, 3.03, 19.56], [-2.88, 1.03, 19.3], [-12.12, 1.47, 29.47], [-14.25, 1.45, 29.21], [-13.74, 3.43, 28.95], [-15.62, 2.39, 27.86], [-15.11, 0.38, 27.6], [-13.25, 1.36, 27.34], [-13.82, 3.33, 26.25], [-11.97, 0.32, 25.99], [-15.45, 1.3, 25.73], [-13.33, 1.26, 24.65], [-12.82, 3.24, 24.38], [-14.95, 3.21, 24.12], [-15.53, 1.2, 23.04], [-13.67, 2.17, 22.78], [-13.16, 0.17, 22.52], [-15.04, 3.11, 21.43], [-14.52, 1.11, 21.17], [-12.67, 2.08, 20.91], [-13.24, 0.07, 19.82], [-15.38, 0.04, 19.56], [-14.87, 2.03, 19.3], [-8.12, 2.47, 29.47], [-10.26, 2.44, 29.21], [-9.75, 0.44, 28.95], [-11.62, 3.38, 27.86], [-11.11, 1.38, 27.6], [-9.25, 2.35, 27.34], [-9.83, 0.34, 26.25], [-7.97, 1.31, 25.99], [-11.45, 2.3, 25.73], [-9.34, 2.25, 24.65], [-8.82, 0.25, 24.38], [-10.96, 0.23, 24.12], [-11.54, 2.19, 23.04], [-9.68, 3.17, 22.78], [-9.17, 1.17, 22.52], [-11.04, 0.12, 21.43], [-10.53, 2.1, 21.17], [-8.67, 3.08, 20.91], [-9.25, 1.06, 19.82], [-11.38, 1.04, 19.56], [-10.87, 3.02, 19.3], [-4.13, 3.46, 29.47], [-6.27, 3.44, 29.21], [-5.75, 1.44, 28.95], [-7.63, 0.39, 27.86], [-7.12, 2.38, 27.6], [-5.26, 3.35, 27.34], [-5.84, 1.33, 26.25], [-3.98, 2.31, 25.99], [-7.46, 3.29, 25.73], [-5.34, 3.25, 24.65], [-4.83, 1.24, 24.38], [-6.97, 1.22, 24.12], [-7.54, 3.19, 23.04], [-5.68, 0.18, 22.78], [-5.17, 2.16, 22.52], [-7.05, 1.12, 21.43], [-6.54, 3.1, 21.17], [-4.68, 0.09, 20.91], [-5.25, 2.06, 19.82], [-7.39, 2.04, 19.56], [-6.88, 0.03, 19.3]], "relaxed_positions_A": [[-11.18, 3.97, 6.53], [-11.18, 1.98, 8.19], [-12.77, 3.98, 8.71], [-12.78, 1.98, 10.37], [-11.27, 0.11, 13.63], [-11.41, 2.14, 15.29], [-12.92, 0.23, 15.88], [-12.88, 2.32, 17.74], [-7.99, 3.97, 6.53], [-7.99, 1.98, 8.19], [-9.58, 3.98, 8.71], [-9.59, 1.98, 10.37], [-8.09, 3.98, 13.68], [-7.76, 1.98, 15.22], [-9.77, 0.21, 15.72], [-9.56, 2.19, 17.32], [-4.79, 3.97, 6.53], [-4.79, 1.98, 8.19], [-6.38, 3.98, 8.71], [-6.39, 1.98, 10.37], [-4.81, 3.84, 13.18], [-4.87, 1.86, 14.75], [-6.15, 3.91, 15.52], [-6.26, 2.0, 17.42], [-1.6, 3.97, 6.53], [-1.6, 1.98, 8.19], [-3.19, 3.98, 8.71], [-3.2, 1.98, 10.37], [-1.44, 3.83, 13.4], [-1.63, 1.82, 14.91], [-3.33, 3.74, 15.31], [-3.23, 1.65, 16.94], [-14.38, 3.97, 6.53], [-14.38, 1.98, 8.19], [-15.97, 3.98, 8.71], [-0.0, 1.98, 10.37], [-14.37, 0.29, 13.45], [-14.23, 2.27, 15.07], [-15.66, 0.31, 15.7], [-0.21, 2.36, 17.23], [-0.11, 0.46, 29.48], [-2.24, 0.44, 29.21], [-1.73, 2.42, 28.95], [-3.61, 1.37, 27.87], [-3.1, 3.36, 27.61], [-1.24, 0.35, 27.34], [-1.81, 2.31, 26.26], [-15.93, 3.29, 26.0], [-3.44, 0.29, 25.74], [-1.32, 0.24, 24.65], [-0.81, 2.22, 24.39], [-2.94, 2.2, 24.13], [-3.54, 0.19, 23.04], [-1.67, 1.16, 22.78], [-1.15, 3.15, 22.51], [-3.05, 2.12, 21.47], [-2.5, 0.11, 21.12], [-0.66, 1.1, 20.9], [-1.23, 3.06, 19.75], [-3.35, 3.11, 19.71], [-2.95, 1.09, 19.37], [-12.09, 1.45, 29.48], [-14.22, 1.43, 29.21], [-13.71, 3.41, 28.95], [-15.59, 2.37, 27.87], [-15.08, 0.37, 27.61], [-13.22, 1.34, 27.34], [-13.79, 3.31, 26.26], [-11.94, 0.3, 26.0], [-15.42, 1.28, 25.74], [-13.3, 1.24, 24.65], [-12.79, 3.22, 24.39], [-14.93, 3.2, 24.13], [-15.53, 1.18, 23.04], [-13.66, 2.15, 22.8], [-13.14, 0.15, 22.51], [-15.03, 3.1, 21.47], [-14.51, 1.1, 21.13], [-12.67, 2.07, 20.93], [-13.24, 0.05, 19.79], [-15.32, 0.1, 19.71], [-14.84, 2.07, 19.31], [-8.09, 2.45, 29.48], [-10.23, 2.43, 29.21], [-9.72, 0.42, 28.95], [-11.6, 3.37, 27.87], [-11.08, 1.36, 27.61], [-9.23, 2.34, 27.34], [-9.8, 0.32, 26.26], [-7.94, 1.3, 26.0], [-11.42, 2.28, 25.74], [-9.31, 2.24, 24.65], [-8.8, 0.23, 24.39], [-10.93, 0.21, 24.13], [-11.53, 2.17, 23.04], [-9.66, 3.16, 22.81], [-9.16, 1.16, 22.5], [-11.03, 0.08, 21.45], [-10.53, 2.07, 21.1], [-8.69, 3.1, 20.91], [-9.27, 1.06, 19.76], [-11.36, 0.98, 19.7], [-10.97, 2.96, 19.29], [-4.1, 3.45, 29.48], [-6.24, 3.42, 29.21], [-5.72, 1.42, 28.95], [-7.6, 0.38, 27.87], [-7.09, 2.36, 27.61], [-5.23, 3.33, 27.34], [-5.81, 1.32, 26.26], [-3.95, 2.29, 26.0], [-7.43, 3.28, 25.74], [-5.31, 3.23, 24.65], [-4.8, 1.23, 24.39], [-6.94, 1.21, 24.13], [-7.54, 3.17, 23.03], [-5.67, 0.17, 22.8], [-5.16, 2.15, 22.51], [-7.05, 1.1, 21.46], [-6.54, 3.09, 21.12], [-4.67, 0.11, 20.92], [-5.25, 2.08, 19.84], [-7.4, 2.08, 19.76], [-6.95, 0.07, 19.25]], "largest_force_eV_per_A": 0.059}, "notes_on_the_results": {"warnings": ["In the joined cell, through much of the slab of CuTe, some distances between neighbours have changed by about 0.4 Å beyond any strain, so it may no longer have the structure that is named."]}, "run_times": ["structure search with the learned potential PET-MAD and D3 (124 atoms): 182 s on 16 vCPUs (AMD EPYC).", "r²SCAN+rVV10 relaxation of a slab in our DFT code, 3 runs (40 to 124 atoms): 29 to 1,390 s each on 16 vCPUs (AMD EPYC).", "r²SCAN+rVV10 single point of a slab in our DFT code, 3 runs (40 to 124 atoms): 25 to 660 s each on 16 vCPUs (AMD EPYC)."]}